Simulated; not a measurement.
{"formula": "NaTl3Ga2I6", "space_group": "C2/m", "property": "orbital make-up of the electronic states", "method": {"name": "r²SCAN+rVV10, with Löwdin's projections of the states", "program": "our DFT code", "known_error": "In our tests on 61 crystals, our DFT code and VASP agreed within 0.05 eV on a centre and 1 point on a share nine times in ten, but another choice of orbitals often changes a share by 10 to 60% of itself, and typically moves a centre by 0.1 eV, or by 0.3 for an early metal's d and 0.7 for a metal's p."}, "notes": ["Our DFT code projects the states on free atoms' orbitals, made orthogonal by Löwdin's method, and our own script averages over energy, so counts and shares are approximate.", "A shell's centre is the mean energy of the middle 80% of its filled states, over all its element's atoms, and its marks are the means around their 10% and 90% points. Its count includes its share of the bonds, so a formally empty shell has one too.", "Energies are from the valence-band top, and states are counted down to −17 eV. A shell may have gaps between its marks, so its centre is a mean and needn't be a level. Weight in a distant band can pull a mark far out, and the centre too.", "The shares of the highest filled and the lowest empty state are means over any states that are degenerate with them. Those within 0.3 eV can differ, since a flatter band nearby can outweigh that state.", "The rest of the states lies in shells that aren't named, such as most elements' outer s, or in no orbital, as between the atoms. Most metals' empty p shells aren't projected on, so their neighbours' counts and shares take in part of that weight.", "These states are calculated without spin–orbit coupling, which would split I 5p and Tl 6p.", "The remaining notes are on the crystal's structure and ground state.", "Without spin–orbit coupling, the gap in r²SCAN+rVV10 of a halide of Tl or Pb is typically about 10% too narrow.", "With spin–orbit coupling a gap in r²SCAN+rVV10 is usually too narrow, so it needn't be nearer the real one than the gap without."], "values": {"filled_shells": {"Tl 6s": {"electrons_per_atom": 2.0, "centre_eV": -4.52, "lower_mark_eV": -5.5, "upper_mark_eV": -1.0}, "Tl 6p": {"electrons_per_atom": 1.0, "centre_eV": null, "lower_mark_eV": null, "upper_mark_eV": -1.3}, "Ga 4s": {"electrons_per_atom": 2.0, "centre_eV": -3.52, "lower_mark_eV": -5.3, "upper_mark_eV": -0.4}, "Ga 4p": {"electrons_per_atom": 1.1, "centre_eV": null, "lower_mark_eV": null, "upper_mark_eV": -1.6}, "I 5p": {"electrons_per_atom": 5.3, "centre_eV": -2.09, "lower_mark_eV": -4.0, "upper_mark_eV": -0.9}}, "shares_within_0.3_eV_of_the_valence_band_top_percent": {"I 5p": 58, "Ga 4s": 26, "Tl 6s": 10, "Tl 6p": 3, "Ga 4p": 1, "the rest": 2}, "shares_within_0.3_eV_of_the_conduction_band_bottom_percent": {"Tl 6p": 50, "Ga 4p": 29, "I 5p": 5, "the rest": 16}, "shares_of_the_highest_filled_state_percent": {"I 5p": 59, "Ga 4s": 27, "Tl 6s": 11, "Tl 6p": 1, "the rest": 2}, "shares_of_the_lowest_empty_state_percent": {"Tl 6p": 51, "Ga 4p": 29, "I 5p": 3, "the rest": 16}}, "structure": {"cell": {"a": 8.158, "b": 14.112, "c": 8.34, "beta": 109.01}, "sites": [["Na", "2a", 0, 0, 0], ["Tl", "2d", 0, 0.5, 0.5], ["Tl", "4h", 0, 0.1686, 0.5], ["Ga", "4g", 0, 0.3336, 0], ["I", "4i", 0.2507, 0, 0.7691], ["I", "8j", 0.2387, 0.1639, 0.2256]], "relaxed_in": "r²SCAN+rVV10", "starting_structure": "a calculated one from the Alexandria database"}, "ground_state": {"method": "r²SCAN+rVV10", "program": "our DFT code", "energy_above_hull_meV_per_atom": 74, "magnetic_order": "none"}, "notes_on_the_results": {"notes": ["Part of Tl 6p lies far down, among the s bands, which pull its lower mark down to −12.4 eV, and can pull its centre too, which comes out at −3.87 eV, so neither is given as a value.", "Part of Ga 4p lies far down, among the s bands, which pull its lower mark down to −12.4 eV, and can pull its centre too, which comes out at −3.74 eV, so neither is given as a value."]}, "run_times": {"this_property": ["Our DFT code, r²SCAN+rVV10 single point with density of states (12 atoms, 4×4×4 k-mesh, 448-point k-mesh for the density of states): 43 s on 16 vCPUs (Intel Xeon)."]}}